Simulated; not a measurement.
{"formula": "MgI2", "space_group": "P-3m1", "property": "Seebeck coefficient against doping and temperature", "of": {"carriers": "holes"}, "method": {"name": "Boltzmann equation at a constant relaxation time, on HSE06's bands with spin–orbit coupling, as our own script fitted them to its levels and r²SCAN's", "program": "Our DFT code and BoltzTraP2 26.3.1", "known_error": "In our only tests with gaps over 1 eV in r²SCAN, on three oxides and TiCoSb, whose gaps reach 2.2 eV, it fell short of all 14 measured coefficients, typically by a third."}, "notes": ["BoltzTraP2 interpolated the bands from 379 k-points that symmetry leaves distinct, and misses further points near the edges by about 1 meV.", "Each mass is that of one parabolic band with as many holes and the same conductivity or Seebeck coefficient.", "The values without an axis are for grains of all orientations side by side.", "While one sign of carrier conducts, the coefficient depends on how the relaxation time changes with energy, and not on its length. The second set of values has scattering in proportion to the density of states, which in doped crystals missed measurements by more, nearly always falling short, and sometimes had the wrong sign.", "The highest power factor is sought among the dopings of 10¹⁷ to 10²¹ per cm³ that give the coefficient the carriers' own sign, and leave the Fermi level within 0.5 eV of the gap.", "Doping only moves the Fermi level in the static crystal's bands, which is crude at 10²¹ per cm³. Phonon drag and polarons are left out, and whether the crystal can be so doped or so heated isn't calculated.", "The remaining notes are on the crystal's structure and ground state.", "The gap of a halide in r²SCAN+rVV10 is typically 25 to 35% too narrow, by our tests.", "With spin–orbit coupling a gap in r²SCAN+rVV10 is usually too narrow, so it needn't be nearer the real one than the gap without."], "values": {"net_doping_per_cm3": [1e+18, 1e+19, 1e+20, 1e+21], "seebeck_coefficient_microvolt_per_K": {"300 K": [563, 367, 190, 60], "600 K": [670, 472, 278, 109], "900 K": [724, 526, 329, 147]}, "seebeck_coefficient_with_scattering_by_density_of_states_microvolt_per_K": {"300 K": [476, 284, 125, 38], "600 K": [599, 402, 216, 72], "900 K": [661, 463, 270, 101]}, "seebeck_coefficient_by_axis_microvolt_per_K": {"a": {"300 K": [605, 409, 222, 67], "600 K": [696, 498, 302, 118], "900 K": [743, 545, 348, 159]}, "c": {"300 K": [533, 338, 161, 48], "600 K": [638, 440, 248, 90], "900 K": [693, 495, 300, 124]}}, "conductivity_over_relaxation_time_1e18_per_ohm_m_s": {"300 K": [0.023, 0.22, 2.1, 20], "600 K": [0.021, 0.21, 2.0, 19], "900 K": [0.019, 0.19, 1.9, 18]}, "conductivity_over_relaxation_time_by_axis_1e18_per_ohm_m_s": {"a": {"300 K": [0.014, 0.14, 1.5, 19], "600 K": [0.017, 0.17, 1.7, 18], "900 K": [0.017, 0.17, 1.8, 18]}, "c": {"300 K": [0.04, 0.39, 3.3, 21], "600 K": [0.028, 0.28, 2.6, 19], "900 K": [0.023, 0.23, 2.2, 18]}}, "fermi_level_below_the_valence_band_top_eV": {"300 K": [-0.1, -0.04, 0.03, 0.18], "600 K": [-0.26, -0.14, -0.02, 0.17], "900 K": [-0.45, -0.27, -0.09, 0.14]}, "conductivity_mass_in_electron_masses": {"300 K": [1.2, 1.3, 1.3, 1.4], "600 K": [1.4, 1.4, 1.4, 1.5], "900 K": [1.5, 1.5, 1.5, 1.6]}, "seebeck_mass_in_electron_masses": {"300 K": [1.7, 1.7, 1.9, 2.0], "600 K": [2.0, 2.0, 2.0, 2.0], "900 K": [2.0, 2.0, 2.0, 2.0]}, "highest_power_factor_over_relaxation_time_1e10_W_per_m_K2_s": {"300 K": 9.2, "600 K": 24, "900 K": 39}, "doping_at_that_power_factor_per_cm3": {"300 K": 3e+20, "600 K": 6e+20, "900 K": 9e+20}, "seebeck_coefficient_at_that_power_factor_microvolt_per_K": {"300 K": 114, "600 K": 144, "900 K": 153}, "gap_of_these_bands_eV": 4.09}, "structure": {"cell": {"a": 4.154, "c": 6.881}, "sites": [["Mg", "1a", 0, 0, 0], ["I", "2d", "1/3", "2/3", 0.2425]], "relaxed_in": "r²SCAN+rVV10", "starting_structure": "a measured one from the Crystallography Open Database"}, "ground_state": {"method": "r²SCAN+rVV10", "program": "our DFT code", "energy_above_hull_meV_per_atom": 0, "magnetic_order": "none"}, "repeats": [{"of": "Boltzmann transport at a constant relaxation time", "report": ["VASP repeated HSE06, without spin–orbit coupling and on a coarser k-mesh, at 52 of the fit's k-points, chiefly those near the carriers' band edges. Its levels near the edges there differ from our DFT code's by up to 48 meV, and the fit was made again with those differences added. What the finer mesh and the coupling do to the bands is still our DFT code's, and is unchecked. The interpolation, the sums and what is assumed of the scattering are the same for both codes.", "The bands then have a gap of 4.08 eV.", "At the same dopings, the Seebeck coefficients in μV/K are 560, 365, 188 and 60 at 300 K; 668, 470, 277 and 109 at 600 K; 723, 525, 328 and 147 at 900 K.", "The doped conductivities over the relaxation time, in 10¹⁸/(Ω m s), are 0.023, 0.23, 2.2 and 20 at 300 K; 0.021, 0.21, 2.0 and 19 at 600 K; 0.019, 0.19, 1.9 and 18 at 900 K."], "run_times": {"this_calculation": ["Our DFT code, HSE06 single point with band energies, 9 runs (3 atoms, 36 k-points): from 8 s to 16 s (both of those: bands at 6 k-points) on 16 vCPUs (Intel Xeon), summing to 90 s.", "BoltzTraP2, band interpolation and Boltzmann transport (3 atoms, 6 bands, 379 irreducible k-points): 6 s on 4 vCPUs (AMD EPYC).", "BoltzTraP2, band interpolation and search for valleys (3 atoms, 6 bands, 379 irreducible k-points): 5 s on 4 vCPUs (AMD EPYC)."]}}], "notes_on_the_results": {"notes": ["The bands are r²SCAN's, corrected by a fit to HSE06's own levels at 60 k-points. Near the edges the fit misses a point that is left out of it by about 2 meV, on average.", "The bands have a gap of 4.09 eV, against a gap of 3.79 eV in r²SCAN with spin–orbit coupling.", "Within 0.3 eV of their top, the valence bands have maxima at Γ (one valley) and at Γ (one valley, 0.05 eV lower)."]}, "run_times": {"this_property": ["Our DFT code, r²SCAN single point, 2 runs (3 atoms): 6 s (144 k-points) and 7 s (450 k-points) on 4 vCPUs (AMD EPYC).", "Our DFT code, r²SCAN single point with band energies, 2 runs (3 atoms, 144 k-points): 6 s (bands at 54 k-points) and 8 s (bands at 83 k-points) on 4 vCPUs (AMD EPYC).", "Our DFT code, r²SCAN+SOC single point with band energies, 3 runs (3 atoms, 144 k-points): from 12 s (bands at 12 k-points) to 19 s (bands at 54 k-points) on 4 vCPUs (Intel Xeon), summing to 43 s.", "Our DFT code, r²SCAN+SOC single point with band energies, 2 runs (3 atoms, 144 k-points): 11 s (bands at 205 k-points) and 14 s (bands at 154 k-points) on 16 vCPUs (Intel Xeon).", "Our DFT code, HSE06+SOC single point with band energies, 2 runs (3 atoms, 75 k-points, light settings): 61 s (bands at 20 k-points) and 87 s (bands at 28 k-points) on 16 vCPUs (Intel Xeon).", "BoltzTraP2, band interpolation and Boltzmann transport (3 atoms, 5 bands, 379 irreducible k-points): 6 s on 4 vCPUs (AMD EPYC).", "BoltzTraP2, band interpolation and search for valleys (3 atoms, 5 bands, 379 irreducible k-points): 4 s on 4 vCPUs (AMD EPYC)."]}}